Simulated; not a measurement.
{"formula": "Y2WMnSi2C", "space_group": "Cm", "property": "altermagnetism and spin splitting", "method": {"name": "r²SCAN", "program": "dft", "known_error": "Its classing of a given order agreed with a second analysis for all 137 antiferromagnets in our tests, so it is as sure as the calculated order and structure."}, "notes": ["The values leave out spin–orbit coupling.", "The remaining notes are on the crystal's structure and ground state.", "r²SCAN can give a metal moments that are too large, or that the real one lacks, and can choose the wrong order."], "values": {"is_altermagnet": false, "largest_spin_moment_within_a_sphere_μB": 2.16}, "structure": {"cell": {"a": 10.824, "b": 3.843, "c": 7.037, "beta": 125.9}, "sites": [["Y", "2a", 0, 0, 0], ["Y", "2a", 0.1422, 0, 0.5889], ["W", "2a", 0.3661, 0, 0.2136], ["Mn", "2a", 0.7756, 0, 0.3741], ["Si", "2a", 0.4271, 0, 0.6169], ["Si", "2a", 0.705, 0, 0.9628], ["C", "2a", 0.5739, 0, 0.2957]], "relaxed_in": "r²SCAN", "starting_structure": "a calculated one from the Open Quantum Materials Database"}, "ground_state": {"method": "r²SCAN", "program": "dft", "energy_above_hull_meV_per_atom": 27, "magnetic_order": "antiferromagnetic"}, "notes_on_the_results": {"notes": ["In the calculated order, spins are parallel out to 5.74 Å, and opposed in all of the Mn–Mn pairs at 6.15 Å and in all at 7.04 Å. The real crystal's pattern can be another.", "It isn't an altermagnet, since a translation takes one spin's atoms to the other's, which makes the two spins' bands the same at every k-point. None of the orders that were searched is one."]}}